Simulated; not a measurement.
{"formula": "BN", "space_group": "P6_3mc", "property": "point defect", "of": {"defect": "Be on B's site"}, "method": {"name": "HSE06 supercell at one k-point, with the atoms held where r²SCAN left them after a search in PBEsol, and corrected for its size", "program": "VASP 6.6.1, with our DFT code for the band gap and the permittivities, and pydefect 0.10.1 for the correction", "known_error": "Only two deep acceptors' levels were checked, which were 0.06 and 0.13 eV deeper than measured; it binds localised holes less deeply than our study in r²SCAN, by up to 2 eV in the widest gaps."}, "notes": ["Charges from +1 to −1 were calculated, in a supercell of 128 atoms whose images lie 9.8 Å apart. There, at one mean-value k-point, away from Γ, VASP relaxed eight defect structures with PBEsol, and then, with r²SCAN, the best at each charge that the defect held. A relaxation stops, often at its first step in the second functional, once it is predicted to gain under 4 meV more in the first or 8 meV in the second, and that gain is counted. One that runs out of steps may have up to 50 meV left. The size correction (after Kumagai and Oba) uses a static permittivity of 6.7 to 7.2 by axis.", "Only the nearest neighbours are listed, so longer bonds may be left out.", "The remaining notes are on the crystal's structure and ground state.", "The gap in r²SCAN is typically 20 to 30% too narrow, by our tests."], "caution": "Some of these results are doubtful; see the notes after them.", "values": {"host_band_gap_eV": 6.53, "stable_charges": [0, -1], "further_charges_may_be_stable": true, "transition_levels": [{"charges": "0/-1", "above_valence_band_eV": null, "below_conduction_band_eV": null}]}, "structure": {"cell": {"a": 2.544, "c": 4.208}, "sites": [["B", "2b", "1/3", "2/3", 0], ["N", "2b", "1/3", "2/3", 0.3746]], "relaxed_in": "r²SCAN", "starting_structure": "a calculated one from the Materials Project"}, "ground_state": {"method": "r²SCAN", "program": "our DFT code", "energy_above_hull_meV_per_atom": 78, "magnetic_order": "none"}, "notes_on_the_results": {"notes": ["VASP then ran HSE06 on three of the defect's structures and on the perfect cell, with the atoms held. Those are the states that were stable in r²SCAN or might become so, and the hybrid hasn't tested any other charge. The valence-band top is the perfect cell's highest level, moved by r²SCAN's step from its k-point to the true top, and the gap of 6.5 eV is HSE06's by our DFT code.", "A carrier is widely spread in the hybrid. In so small a cell its exchange with itself and the size correction then make its level too deep, so that isn't settled. In our tests such acceptors came out 0.15 to 0.35 eV deeper than measured.", "As the Fermi level rises through the gap, the defect's charge goes from 0 to −1. (0/−1) isn't settled, and came out 0.35 eV above the valence-band top and 6.19 eV below the conduction-band bottom. No positive state was found to be stable in the gap (but no starting structure put a second hole into the first one's distortion).", "Counting from the valence-band top, the study from r²SCAN's energies, in the same gap, has (0/−1) at 0.35 eV. That study's energy at a charge of 0 isn't plain r²SCAN's, whose self-interaction tends to spread a carrier. The trapped hole's energy is taken from its orbital, as calculated in the same structure without that carrier.", "At a charge of −1, it has 4 N at 1.65 Å, where B had 4 N at 1.56 Å. At a charge of 0, with one unpaired electron, it has 4 N at 1.64 to 1.67 Å, where B had 4 N at 1.56 Å.", "At a charge of 0 a carrier has a wide orbital, which in so small a cell gains up to 0.17 eV too much by exchange with itself, so it may be bound that much less. With self-interaction taken out, the study in r²SCAN traps a hole 0.35 eV from the valence-band top, at a charge of 0. Methods can differ by half an eV or more on such a carrier, even on one structure.", "HSE06 often makes so wide a gap too narrow, by a few tenths of an eV or, in the widest, by over 2 eV, so levels may lie further from one edge or both than is given, and one just inside the true gap may be missed.", "The remaining notes are on the crystal's structure and ground state.", "The crystal lies 78 meV per atom above another structure of this formula, a measured one (COD 9008997) in space group P6_3/mmc, whose strongest bonds, judged by their lengths, form layers."]}, "run_times": {"this_property": ["Our DFT code, r²SCAN single point (4 atoms, 486 k-points): 4 s on 4 vCPUs (AMD EPYC).", "Our DFT code, HSE06 single point with band energies, 2 runs (4 atoms, 320 k-points, bands at 1 k-point): 5 to 6 s each on 16 vCPUs (AMD EPYC).", "Our DFT code, r²SCAN single point with band energies (4 atoms, 1,008 k-points, bands at 4 k-points): 5 s on 4 vCPUs (AMD EPYC).", "Our DFT code, r²SCAN DFPT Γ-point phonons, permittivity and Born charges with their ground state (4 atoms, 486 k-points, further k-points of its own for the field's response): 9 s on 4 vCPUs (AMD EPYC).", "pydefect, finite-size charge corrections, 11 runs: 2 to 5 s each on 4 vCPUs (AMD EPYC), summing to 27 s.", "Its runs, timed or not, include those on the perfect crystal, and the semilocal search for the defect's structures."]}}